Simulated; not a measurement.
{"formula": "ScZr3Sn", "space_group": "P-1", "property": "electric field gradients and quadrupole couplings", "method": {"name": "r²SCAN", "program": "dft", "known_error": "In our tests on 74 crystals, 83 quadrupole couplings of various elements lay typically 10% from the measured ones, and within 25% four times in five, though small ones can be far off."}, "notes": ["The gradients are for atoms at rest. Vzz is the tensor's principal value of largest size. A coupling is the size of eQVzz/h, for the isotope's tabulated quadrupole moment Q (Stone, IAEA, INDC(NDS)-0833, 2021). A site's number counts its element's sites in the structure's order.", "Spin–orbit coupling is left out, which can move the gradients at and beside Sn. In our tests it moved some heavy elements' by next to nothing, and Bi's in Bi₂Se₃ by over half."], "caution": "Some of these results are doubtful; see the notes after them.", "values": {"sites": {"Sc": {"Vzz_1e21_V_per_m2": -2.44, "asymmetry": 0.68, "Vzz_axis": "at 84° to its shortest bond (to Sc)", "isotope": "45Sc", "quadrupole_coupling_size_MHz": 13.0, "highest_NQR_line_MHz": 2.65}, "Zr1": {"Vzz_1e21_V_per_m2": -4.03, "asymmetry": 0.49, "isotope": "91Zr", "quadrupole_coupling_size_MHz": 17.2, "highest_NQR_line_MHz": 4.94}, "Zr2": {"Vzz_1e21_V_per_m2": -6.39, "asymmetry": 0.02, "isotope": "91Zr", "quadrupole_coupling_size_MHz": 27.2, "highest_NQR_line_MHz": 8.16}, "Zr3": {"Vzz_1e21_V_per_m2": -4.42, "asymmetry": 0.68, "isotope": "91Zr", "quadrupole_coupling_size_MHz": 18.8, "highest_NQR_line_MHz": 5.25}, "Sn": {"Vzz_1e21_V_per_m2": -4.78, "asymmetry": 0.7}}}, "structure": {"cell": {"a": 5.655, "b": 5.94, "c": 8.343, "alpha": 92.43, "beta": 109.3, "gamma": 117.07}, "sites": [["Sc", "2i", 0.0105, 0.2464, 0.448], ["Zr", "2i", 0.2124, 0.7389, 0.9558], ["Zr", "2i", 0.3691, 0.7656, 0.3459], ["Zr", "2i", 0.3951, 0.2828, 0.2454], ["Sn", "2i", 0.1907, 0.2164, 0.8418]], "relaxed_in": "r²SCAN", "starting_structure": "a calculated one from the Alexandria database"}, "ground_state": {"method": "r²SCAN", "program": "dft", "energy_above_hull_meV_per_atom": 104, "magnetic_order": "none"}, "notes_on_the_results": {"notes": ["At Zr1, Zr2, Zr3 and Sn, a coarser mesh of k-points may change the gradient by up to a quarter, or by 0.04 × 10²¹ V/m² where it is small."]}, "run_times": {"this_property": ["r²SCAN single point with electric field gradients, 2 runs (10 atoms): 43 s (1,890 k-points) and 47 s (924 k-points) on 16 vCPUs."]}}